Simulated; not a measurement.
{"formula": "Li5BiS4", "space_group": "Immm", "property": "orbital make-up of the electronic states", "method": {"name": "r²SCAN, with Löwdin's projections of the states", "program": "our DFT code", "known_error": "In our tests on 61 crystals, our DFT code and VASP agreed within 0.05 eV on a centre and 1 point on a share nine times in ten, but another choice of orbitals often changes a share by 10 to 60% of itself, and typically moves a centre by 0.1 eV, or by 0.3 for an early metal's d and 0.7 for a metal's p."}, "notes": ["Our DFT code projects the states on free atoms' orbitals, made orthogonal by Löwdin's method, and our own script averages over energy, so counts and shares are approximate.", "A shell's centre is the mean energy of the middle 80% of its filled states, over all its element's atoms, and its marks are the means around their 10% and 90% points. Its count includes its share of the bonds, so a formally empty shell has one too.", "Energies are from the valence-band top, and states are counted down to −17 eV. A shell may have gaps between its marks, so its centre is a mean and needn't be a level. Weight in a distant band can pull a mark far out, and the centre too.", "The shares of the highest filled and the lowest empty state are means over any states that are degenerate with them. Those within 0.3 eV can differ, since a flatter band nearby can outweigh that state.", "The rest of the states lies in shells that aren't named, such as most elements' outer s, or in no orbital, as between the atoms. At the lowest empty state it is so large that the named shells are a poor description. Most metals' empty p shells aren't projected on, so their neighbours' counts and shares take in part of that weight.", "These states are calculated without spin–orbit coupling, which would split Bi 6p.", "The remaining notes are on the crystal's structure and ground state.", "Without spin–orbit coupling, the gap in r²SCAN of a compound of Pb, Bi or Po can be far wider than the real one, as it is in PbTe and Bi₂Te₃.", "With spin–orbit coupling a gap in r²SCAN is usually too narrow, so it needn't be nearer the real one than the gap without."], "caution": "The crystal's structure or ground state is in some doubt; see the notes after the results.", "values": {"filled_shells": {"Bi 6s": {"electrons_per_atom": 1.9, "centre_eV": -9.84, "lower_mark_eV": -13.6, "upper_mark_eV": -2.0}, "Bi 6p": {"electrons_per_atom": 2.2, "centre_eV": null, "lower_mark_eV": null, "upper_mark_eV": -2.5}, "S 3p": {"electrons_per_atom": 5.1, "centre_eV": -2.22, "lower_mark_eV": -3.9, "upper_mark_eV": -1.1}}, "shares_within_0.3_eV_of_the_valence_band_top_percent": {"S 3p": 81, "Bi 6s": 13, "Bi 6p": 2, "the rest": 4}, "shares_within_0.3_eV_of_the_conduction_band_bottom_percent": {"Bi 6p": 51, "S 3p": 15, "the rest": 34}, "shares_of_the_highest_filled_state_percent": {"S 3p": 83, "Bi 6s": 13, "Bi 6p": 1, "the rest": 3}, "shares_of_the_lowest_empty_state_percent": {"Bi 6p": 51, "S 3p": 9, "the rest": 40}}, "structure": {"cell": {"a": 3.937, "b": 7.223, "c": 13.436}, "sites": [["Li", "2a", 0, 0, 0], ["Li", "8l", 0, 0.2099, 0.3214], ["Bi", "2d", 0.5, 0, 0.5], ["S", "4h", 0, 0.2732, 0.5], ["S", "4j", 0.5, 0, 0.2865]], "relaxed_in": "r²SCAN", "starting_structure": "a calculated one from the Materials Project"}, "ground_state": {"method": "r²SCAN", "program": "our DFT code", "energy_above_hull_meV_per_atom": 53, "magnetic_order": "none"}, "notes_on_the_results": {"notes": ["Part of Bi 6p lies far down, among the s bands, which pull its lower mark down to −12.2 eV, and can pull its centre too, which comes out at −4.63 eV, so neither is given as a value.", "The remaining notes are on the crystal's structure and ground state.", "Learned potentials relaxed some other structures of this formula and put them higher, and DFT didn't calculate them, so one may still be lower."]}, "run_times": {"this_property": ["Our DFT code, r²SCAN single point with density of states (10 atoms, 7×7×7 k-mesh, 15×15×15 k-mesh for the density of states): 29 s on 16 vCPUs (Intel Xeon)."]}}